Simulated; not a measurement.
{"formula": "Sr6PS2Br3", "space_group": "C2/m", "property": "Bader charges", "method": {"name": "r²SCAN+rVV10, with Bader's analysis of the density", "program": "our DFT code", "known_error": "In our tests on over 100 crystals, our DFT code's and VASP's mean charges of an element differed by 0.01 e in the median, and by about 0.3 e at most, in perchlorates, where our DFT code's match a calculation with all the electrons."}, "notes": ["A Bader charge is not an oxidation state: in a salt it's usually smaller, and in an alloy it also counts how the atoms share the space.", "Our own script averages the atoms' charges, and gives any maximum of the density on a bond between two like atoms of a non-metal or metalloid to those atoms.", "Electrons between the atoms, as in an electride, count as an atom's unless the density has a maximum there."], "structure": {"cell": {"a": 7.503, "b": 13.002, "c": 7.591, "beta": 109.22}, "sites": [["Sr", "4i", 0.2578, 0, 0.7796], ["Sr", "8j", 0.2387, 0.1656, 0.2193], ["P", "2a", 0, 0, 0], ["S", "4g", 0, 0.3335, 0], ["Br", "2d", 0, 0.5, 0.5], ["Br", "4h", 0, 0.1681, 0.5]], "relaxed_in": "r²SCAN+rVV10", "starting_structure": "a calculated one from the Alexandria database"}, "values": {"mean_charges_e": {"Sr": 1.4, "P": -2.16, "S": -1.66, "Br": -0.98}, "mean_basin_volumes_Å3": {"Sr": 20.1, "P": 40.8, "S": 35.8, "Br": 38.9}}, "ground_state": {"method": "r²SCAN+rVV10", "program": "our DFT code", "energy_above_hull_meV_per_atom": 51, "magnetic_order": "none"}, "run_times": {"this_property": ["Our DFT code, r²SCAN+rVV10 single point with Bader charges (12 atoms, 294 k-points): 12 s on 16 vCPUs (AMD EPYC)."]}}